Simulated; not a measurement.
{"fragment": "NH2", "formula": "H2N", "covered_by": "O*, 12 in the cell, or 11.8 a nm²", "face": "Ru(0001)", "about": "Part of a network of reactions for the thermal atomic layer deposition of Ru on itself. The slab was cut from the crystal at rev-vdW-DF2's lattice (a = 2.711, c = 4.276 Å), and is 6.4 Å thick, with its lowest 50% of atoms held. In rev-vdW-DF2's tests of this slab with Cl, CO and an adatom, a finer k-mesh than the energies' moved an energy of adsorption by up to 0.01 eV (0.5%), a wider cell (where the site was the same) by 0.01 eV (0.6%), and more held layers by 0.07 eV (3.3%), where the percentages are of those energies' mean size.", "method": "Plane-wave PAW DFT in our DFT code. rev-vdW-DF2 made the structures and vibrations, from starts that learned potentials proposed, and r²SCAN+rVV10, optB88-vdW and RPBE are single points on those structures. optB88-vdW is close kin to rev-vdW-DF2, so their agreement shows little. RPBE has no dispersion, so it binds large fragments too weakly, to the slab and to each other. A star marks what is adsorbed. Energies are electronic, with no zero-point energy unless they say so. PET-MAD ran with D3 dispersion. The slab is Ru64, with its lowest 32 atoms held, in a cell of 1.02 nm² by 22.5 Å, with a dipole correction. Its k-mesh is 2×2 shifted for structures and 3×3 shifted for energies, which are extrapolated from a Gaussian smearing of 0.2 eV. Each energy had a search for lower electronic states. rev-vdW-DF2's also tested for a magnet, and the other methods have spin only where it found one. In a bond or a structure the slab's atoms are marked (s) and the layer's (l), and z is from the slab's highest atom under the layer alone. Atoms count as bonded within 1.22 times the sum of their covalent radii plus 0.1 Å, and hollows of different stacking aren't told apart. Wavenumbers are with the slab held still, so by the reduced mass the stretch of a bond to one of its atoms is too low, by up to about half where that atom is much the lighter. The layer is held still too, so the stretch of a heavy atom's bond to one of its light atoms can be several times too low. The layer's copies are spectators, and whatever the equation names is added to them. Every structure has that same count, which stay whole on the slab but are arranged anew, and its energy is taken against the layer alone, as its own search arranged it, which needn't be the lowest way. What is added can squeeze the spectators into the rest of a small cell, which can cost more than on a wide face at this coverage. Only a metal atom that is added, bare or in a complex, may bond to spectators, and not if one of its ligands is their like. Any other bond to one counts as another species, and so as another step. Whether such a layer would form, or last at a process's temperature, isn't tested here.", "the_layer_alone_in_rev-vdW-DF2": {"copies_by_their_bonds": {"O to 3 Ru": 12}}, "known_errors": ["Against 9 binding energies of H, O and small molecules on Ru, Rh and Ir, derived from measurements, the mean absolute error was 0.33 eV (29% of the mean size) in rev-vdW-DF2, 0.49 (43%) in r²SCAN+rVV10, 0.33 (29%) in optB88-vdW and 0.29 (25%) in RPBE. In rev-vdW-DF2, all of them were too strong. RPBE's error is mostly that of NH₃ and two alkanes, which it binds too weakly or not at all. In rev-vdW-DF2, 7 differences between them of over 0.2 eV (0.61 on average) were 25% off, and 100% had the right sign. So rev-vdW-DF2 missed our pass mark (0.2 eV and 25%, with differences under 50% off and 85% right in sign). Trends between faces are barely tested. No measured case had a halogen, a precursor or a large ligand, or was on Mo or a compound.", "That check is of clean faces. Among spectators only two values were checked, water's binding among O on Ru and CO's barrier to burning among O on Rh (with 0.44 of a layer, against the measured 0.5), and the mean absolute error was 0.18 eV (20% of the mean size) in rev-vdW-DF2, 0.33 (37%) in r²SCAN+rVV10, 0.18 (21%) in optB88-vdW and 0.27 (30%) in RPBE. These are too few for a pass.", "A lower arrangement may exist. A fragment that is no step's reactant has seldom had such a start.", "Of 161 random states and tops on covered faces, a search twice as long from another seed found one lower by over 0.1 eV for 29 (18%), by 1.12 eV at most, and only a higher one for 25. It found one for 1 of the 2 that had none.", "In 14 random cases with no spin in the narrower cells, VASP's r²SCAN+rVV10 gave the saddles' heights over their two ends within 0.008 eV of this program's on average (1.0% of their mean size), and 0.04 eV at worst."], "search": "The learned potential PET-MAD relaxed 56 starts, and then 32 changes to the lowest. Some were set aside, as it bonded to a spectator (1 start). Another learned potential relaxed the lowest again. DFT relaxed 3 of the proposed structures.", "reaction": "NH3(g) → NH2* + 0.5 H2(g)", "its_energy_eV": {"covered": {"rev-vdW-DF2": -0.2, "r²SCAN+rVV10": -0.33, "optB88-vdW": -0.19, "RPBE": 0.45, "range": "0.78 eV, 267% of their mean size (0.14 eV without RPBE)", "signs": "differ, but only by RPBE's"}, "clean": {"rev-vdW-DF2": -0.75, "r²SCAN+rVV10": -0.81, "optB88-vdW": -0.73, "RPBE": -0.18}}, "rise_from_the_clean_face_eV": {"rev-vdW-DF2": 0.55, "r²SCAN+rVV10": 0.48, "optB88-vdW": 0.55, "RPBE": 0.63, "range": "0.15 eV, 27% of their mean size (0.07 eV without RPBE)", "signs": "agree"}, "in_rev-vdW-DF2": {"bonded": "N to 2 Ru", "bonded_on_the_clean_face": "N to 2 Ru", "bonds_to_the_slab_Å": {"N1–Ru(s)": [2.07, 2.08]}, "own_bonds_Å": {"N1–H2": 1.03, "N1–H3": 1.02}, "bader_charge_e": -0.19, "bader_charges_e": {"N1": -0.99, "H2": 0.4, "H3": 0.39}, "work_function_eV": {"the_layer_alone": 6.48, "with_it": 5.91}, "wavenumbers_cm-1": "208 367 531 694 735 793 1518 3320 3412", "to_the_nearest_spectators_Å": ["N1–O(l) 2.84", "N1–O(l) 2.86", "H3–O(l) 2.93"], "structure_Å": "N1 0.00 0.00 1.66; H2 0.00 0.82 2.28; H3 0.01 -0.85 2.23; Ru(s) -1.26 0.13 0.02; Ru(s) 1.26 0.13 0.02; O(l) -2.64 0.93 1.19; O(l) 2.64 0.98 1.18; O(l) -0.04 -3.59 1.20"}, "run_times": ["a search for a fragment's layers with the learned potential PET-MAD (82 atoms): 707 s on 16 vCPUs (AMD EPYC).", "anneals by molecular dynamics, and relaxations with a learned potential, and not DFT (76 atoms): 113 s on one shared H100.", "relaxations with a learned potential, and not DFT, 2 runs (76 to 79 atoms): 1 s each on one shared H100.", "rev-vdW-DF2 relaxation of a slab in our DFT code, 7 runs (76 to 79 atoms): 34 to 51 s each on 16 vCPUs (AMD EPYC).", "rev-vdW-DF2 single point on a slab in our DFT code, with a search for lower electronic states, 3 runs (76 to 79 atoms): 17 to 328 s each on 16 vCPUs (AMD EPYC).", "a search for a fragment's poses with the learned potential PET-MAD (67 atoms): 60 s on 16 vCPUs (AMD EPYC).", "a search for a fragment's poses among spectators with the learned potential PET-MAD (79 atoms): 109 s on 16 vCPUs (AMD EPYC).", "r²SCAN+rVV10 single point on a slab in our DFT code, with a search for lower electronic states, 2 runs (76 to 79 atoms): 132 to 134 s each on 16 vCPUs (AMD EPYC).", "optB88-vdW single point on a slab in our DFT code, with a search for lower electronic states, 2 runs (76 to 79 atoms): 44 to 45 s each on 16 vCPUs (AMD EPYC).", "RPBE single point on a slab in our DFT code, with a search for lower electronic states, 2 runs (76 to 79 atoms): 33 s each on 16 vCPUs (AMD EPYC).", "rev-vdW-DF2 force constants of an adsorbate by finite differences in our DFT code (79 atoms): 245 s on 16 vCPUs (AMD EPYC)."]}